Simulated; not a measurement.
{"formula": "Ba2Mg5In3", "space_group": "Ibam", "property": "Bader charges", "method": {"name": "r²SCAN, with Bader's analysis of the density", "program": "our DFT code", "known_error": "In our tests on over 100 crystals, our DFT code's and VASP's mean charges of an element differed by 0.01 e in the median, and by about 0.3 e at most, in perchlorates, where our DFT code's match a calculation with all the electrons."}, "notes": ["Sites are numbered by element in the order of the structure's list, and are given only where an element's atoms differ by 0.05 e or more.", "A Bader charge is not an oxidation state: in a salt it's usually smaller, and in an alloy it also counts how the atoms share the space.", "Our own script averages the atoms' charges, and gives any maximum of the density on a bond between two like atoms of a non-metal or metalloid to those atoms.", "Electrons between the atoms, as in an electride, count as an atom's unless the density has a maximum there."], "structure": {"cell": {"a": 12.47, "b": 13.838, "c": 7.01}, "sites": [["Ba", "8j", 0.2484, 0.1233, 0], ["Mg", "4a", 0, 0, 0.25], ["Mg", "8g", 0, 0.2485, 0.25], ["Mg", "8j", 0.1362, 0.383, 0], ["In", "4b", 0.5, 0, 0.25], ["In", "8j", 0.1324, 0.8711, 0]], "relaxed_in": "r²SCAN", "starting_structure": "a calculated one from the Alexandria database"}, "values": {"mean_charges_e": {"Ba": 1.19, "Mg": 0.89, "In": -2.28}, "charges_of_unlike_sites_e": {"Mg1": 1.27, "Mg2": 1.0, "Mg3": 0.59, "In1": -1.94, "In2": -2.45}, "mean_basin_volumes_Å3": {"Ba": 31.5, "Mg": 15.7, "In": 53.6}}, "ground_state": {"method": "r²SCAN", "program": "our DFT code", "energy_above_hull_meV_per_atom": 41, "magnetic_order": "none"}, "run_times": {"this_property": ["Our DFT code, r²SCAN single point with Bader charges (20 atoms, 144 k-points): 27 s on 16 vCPUs (AMD EPYC)."]}}